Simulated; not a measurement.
{"formula": "Sr4FeRuO8", "space_group": "Cmmm", "property": "electronic permittivity and Born charges", "method": {"name": "HSE06 perturbation theory, with the ions held, on the structure from r²SCAN+U (U = 2.5 eV on Fe), in its magnetic order and averaged over that order's domains", "program": "dft", "known_error": "In our tests of HSE06 on 15 magnetic insulators, beside four in which it gave no value or didn't finish, the electronic permittivity was typically 6% from the measured one, and no crystal's mean error was much over 10%, except in two compounds of Eu, whose values were 20 and 51% too high, but no tested crystal had a moment on a 4d or 5d metal."}, "notes": ["The indices and the reflectance, at normal incidence, hold well below the gap and above the vibrations, and the polarisability is by Clausius and Mossotti's relation. A single permittivity is a mean over directions, and the single index and the reflectance follow from the mean electronic permittivity. The principal indices are listed lowest first, and the birefringence is their spread.", "Tensors have x along a and y in the plane of a and b, and a Born tensor is that of the atom at its site's listed position, with a row for each direction of the field. An element's sites are numbered in the structure's order.", "The structure's stability wasn't tested in HSE06.", "The remaining notes are on the crystal's structure and ground state.", "r²SCAN+U can choose the wrong magnetic order, or give one to a crystal that really has none."], "caution": "Some of these results are doubtful; see the notes after them.", "structure": {"cell": {"a": 5.532, "b": 12.564, "c": 5.535}, "sites": [["Sr", "4i", 0, 0.3545, 0], ["Sr", "4j", 0, 0.1439, 0.5], ["Fe", "2a", 0, 0, 0], ["Ru", "2c", 0.5, 0, 0.5], ["O", "4i", 0, 0.161, 0], ["O", "4j", 0, 0.3412, 0.5], ["O", "8o", 0.2532, 0, 0.2551]], "relaxed_in": "r²SCAN+U (U = 2.5 eV on Fe)", "starting_structure": "a calculated one from the Materials Project"}, "values": {"electronic_permittivity": 4.84, "refractive_index": 2.2, "principal_refractive_indices": [2.127, 2.227, 2.245], "birefringence": 0.117, "reflectance_below_the_gap": 0.141, "electronic_polarisability_Å3_per_formula_unit": 25.8, "electronic_permittivity_tensor": [[5.04, 0, 0], [0, 4.53, 0], [0, 0, 4.96]], "born_charges_e": [{"site": "Sr1", "mean": 2.46, "tensor": [[2.12, 0, 0], [0, 2.7, 0], [0, 0, 2.57]]}, {"site": "Sr2", "mean": 2.54, "tensor": [[2.66, 0, 0], [0, 2.79, 0], [0, 0, 2.17]]}, {"site": "Fe", "mean": 4.92, "tensor": [[5.44, 0, 0], [0, 3.76, 0], [0, 0, 5.56]]}, {"site": "Ru", "mean": 6.2, "tensor": [[6.78, 0, 0], [0, 5.16, 0], [0, 0, 6.67]]}, {"site": "O1", "mean": -2.66, "tensor": [[-2.32, 0, 0], [0, -3.36, 0], [0, 0, -2.3]]}, {"site": "O2", "mean": -2.43, "tensor": [[-1.71, 0, 0], [0, -3.87, 0], [0, 0, -1.72]]}, {"site": "O3", "mean": -2.73, "tensor": [[-3.43, 0, -1.64], [0, -1.36, 0], [-1.63, 0, -3.41]]}]}, "ground_state": {"method": "r²SCAN+U", "program": "dft", "energy_above_hull_meV_per_atom": 0, "magnetic_order": "antiferromagnetic"}, "notes_on_the_results": {"notes": ["Where the gap without exact exchange is narrow or closed, as it is here, HSE06's electronic permittivity can be far off.", "The remaining notes are on the crystal's structure and ground state.", "In its magnetic order, a distortion shifts atoms by up to 0.02 Å, which is averaged out in the structure that is given.", "The crystal has moments on Ru, which has no U, and in our tests on such compounds the gap in r²SCAN+U was typically a third of HSE06's.", "The ground state leaves out spin–orbit coupling, which is strong on Ru, and can change or remove the moments, and with them the order and any gap."]}, "run_times": {"this_property": ["HSE06 single point (28 atoms, 24 k-points, spin-polarised): 86 s on 16 vCPUs (AMD EPYC).", "HSE06 DFPT permittivity and Born charges with their ground state (28 atoms, 24 k-points, further k-points of its own for the field's response, spin-polarised): 8.1 min on 32 vCPUs (AMD EPYC).", "Together these used 4.7 vCPU-hours."]}}